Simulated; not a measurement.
{"formula": "NaInO2", "space_group": "R-3m", "property": "relaxed structure and ground state", "method": {"name": "PBE", "program": "dft", "in_general": "The crystal is relaxed with density functional theory in a plane-wave PAW code, using PBE, a GGA functional, with spin. DFT starts from a learned potential's guess (PET-MAD or PET-OMat) where that lies near the starting structure, and from the starting structure too where the guess goes far. A few collinear magnetic orders are tried wherever a moment survives, and the relaxation keeps the starting symmetry unless such an order lowers it. All this is at 0 K, for perfectly ordered crystals, without zero-point energy, spin–orbit coupling, a Hubbard U or long-range dispersion forces."}, "values": {"volume_Å3_per_atom": 12.92, "density_g_per_cm3": 5.46, "formation_energy_eV_per_atom": -1.62, "band_gap_eV": 1.92, "least_direct_gap_eV": 1.99, "magnetic_order": "none"}, "structure": {"cell": {"a": 3.283, "c": 16.608}, "sites": [["Na", "3a", 0, 0, 0], ["In", "3b", 0, 0, 0.5], ["O", "6c", 0, 0, 0.2379]], "relaxed_in": "PBE", "starting_structure": "a calculated one from the Materials Project", "before_relaxation": {"space_group": "R-3m", "cell": {"a": 3.246, "c": 16.278}, "sites": [["Na", "3a", 0, 0, 0], ["In", "3b", 0, 0, 0.5], ["O", "6c", 0, 0, 0.2384]]}}, "notes_on_the_results": {"notes": ["Relaxed NaInO₂: space group R-3m, 4 atoms in the primitive cell, 12.92 Å³ per atom, 5.46 g/cm³", "Neighbours: Na has 6 O at 2.47 Å [NaO₆ octahedron, angles 83 to 97°]. In has 6 O at 2.23 Å [InO₆ octahedron, angles 85 to 95°]. O has 3 In at 2.23 Å and 3 Na at 2.47 Å. The shortest Na–Na distance is 3.28 Å, In–In 3.28 Å and Na–In 3.35 Å.", "Formation energy: −1.620 eV per atom, from bcc Na (space group Im-3m), tetragonal In (space group I4/mmm) and O₂ molecules.", "Magnetism: no moments survive from a start with parallel spins.", "Band gap (PBE): 1.92 eV, indirect, from the zone-boundary point k = (0, 0, 1.5) to Γ. The least direct gap is 1.99 eV, at Γ. Here k is in the reciprocal axes of the conventional cell."]}, "run_times": {"this_calculation": ["PBE single point, 2 runs (4 atoms): 4 s (196 k-points, spin-polarised) and 4 s (864 k-points) on 4 vCPUs (AMD EPYC).", "PBE relaxation (4 atoms, 196 k-points, 7 steps): 5 s on 4 vCPUs (AMD EPYC).", "PBE single point with band energies, 2 runs (4 atoms, 196 k-points): 3 s (bands at 150 k-points) and 3 s (bands at 19 k-points) on 4 vCPUs (AMD EPYC).", "Together these used 76 vCPU-seconds."]}}